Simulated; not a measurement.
{"formula": "Mg2Co3Cu", "space_group": "R-3m", "property": "magnetocrystalline anisotropy and orbital moments", "method": {"name": "r²SCAN with spin–orbit coupling, in the projected form, by second variation, summed by tetrahedra, without the spins' canting", "program": "dft", "known_error": "On 20 ferromagnetic metals in our tests, given their measured structures and orders, it had the measured easy direction for 16 and the anisotropy constant within a factor of two for 10, but another order can reverse its sign. r²SCAN has no unique form for spins that can tilt. On 60 random magnets with small cells, in the DFT code but with smearing, older PAW data and coarser k-meshes, the spin–orbit part in its multicollinear form, which we trust less, differed from the projected form's by a median of 21%, and had the other sign for 6."}, "notes": ["These values belong to the calculated collinear order, which may well not be the real one, and another order would have others.", "The anisotropy field is 2K/M, the magnetic hardness is √(K/μ₀M²), and the bound on the energy product is for a coercivity as large as that field.", "The anisotropy is for 0 K, and includes the dipolar energy. We haven't tested the orbital moments against measurements.", "The remaining notes are on the crystal's structure and ground state.", "r²SCAN puts the magnetic metals Cr, Fe and Co too low in energy beside many of their compounds, so one that has been made can seem unstable, most of all where that element is among its competing phases.", "r²SCAN can give a metal moments that are too large, or that the real one lacks, and can choose the wrong order."], "caution": "The crystal's structure or ground state is in some doubt; see the notes after the results.", "structure": {"cell": {"a": 4.754, "c": 12.382}, "sites": [["Mg", "6c", 0, 0, 0.3762], ["Co", "9d", 0.5, 0, 0.5], ["Cu", "3a", 0, 0, 0]], "relaxed_in": "r²SCAN", "starting_structure": "a calculated one from the Alexandria database"}, "values": {"anisotropy_constant_MJ_per_m3": 1.67, "anisotropy_energy_meV_per_magnetic_atom": 0.28, "easy_axis": "c", "direction_is_clear_of_the_k_point_error": true, "anisotropy_field_T": 6.4, "magnetic_hardness_parameter": 2.21, "bound_on_the_energy_product_kJ_per_m3": 86, "spin_magnetisation_T": 0.66, "orbital_moments_μB": {"spins along c": {"Co": 0.092}, "spins along a": {"Co": 0.079}}}, "ground_state": {"method": "r²SCAN", "program": "dft", "energy_above_hull_meV_per_atom": 71, "magnetic_order": "ferromagnetic", "kind_of_order_is_decided_in_this_method": false}, "notes_on_the_results": {"notes": ["Spin–orbit coupling is added to the collinear state by second variation. In r²SCAN the spin moments within atomic spheres are Mg −0.08, Co 1.76 μB.", "The easy axis is c. Spins at right angles to it, along a, cost 0.280 meV per magnetic atom more, so K = 1.67 MJ/m³, to within about 0.03 from the k-points and how they are summed.", "In meV per magnetic atom, the energy along a less that along c is made of +0.304 from spin–orbit coupling in second variation with smearing, +0.008 from removing the smearing and −0.031 from the dipolar fields between the atoms (without a sample's shape). Half the change in each element's spin–orbit energy is Mg +0.001, Co +0.270, Cu +0.030. That splits what two elements cause together equally between them, and would add up to the first part if second order were exact.", "Orbital moments are means over a site's atoms, projected on orthogonalised (Löwdin) atomic orbitals, in second variation, and positive where parallel to the atom's spin.", "The dipolar part is summed over the spin density of the run without spin–orbit coupling. It leaves out each atom's field on itself, taking an atom to be all the points that lie nearest to it.", "In its projected form, r²SCAN sees the spin density only along the direction that is being tested, so a tilt of the spins away from that direction has no exchange field. Symmetry lets the spins cant when they lie along some of these directions. The projected form leaves out the energy of that canting, which can exceed the whole anisotropy, and reverse its sign.", "The finest k-mesh has 3,584 points. The directions' energies are summed on it by tetrahedra, which have no smearing but converge more slowly with the k-mesh. The density, the spin and orbital moments and the elements' shares have a Gaussian smearing of 0.1 eV. The PAW data and the cutoff, of 561 eV, are the defaults of the DFT code.", "The remaining notes are on the crystal's structure and ground state.", "The magnetic order is undecided, since the lowest states are too close to rank with confidence."]}, "run_times": {"this_property": ["r²SCAN single point (6 atoms, 448 k-points, spin-polarised): 13 s on 4 vCPUs (Intel Xeon).", "NumPy and SciPy, dipolar sum over the spin density: 2 s on 4 vCPUs (Intel Xeon).", "r²SCAN single point with force-theorem magnetic anisotropy, continued from the converged state (6 atoms, 448 k-points, 3,584-point k-mesh for the non-self-consistent bands, spin-polarised): 90 s on 4 vCPUs (Intel Xeon).", "Together these used 7.0 vCPU-minutes."]}}